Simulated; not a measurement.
{"formula": "RbLa2AuS4", "space_group": "Cmcm", "property": "relaxed structure and formation energy", "method": {"name": "r²SCAN+rVV10", "program": "dft"}, "notes": ["A learned potential took the relaxation's first steps, and DFT finished it. No distortion of lower symmetry was looked for, except any that an order of spins or orbitals brings, so the crystal may be unstable against one.", "The values with spin–orbit coupling rest on a further run, with no atom moved. All the others leave it out.", "The hull is built from a list of measured and predicted phases of these elements, in the same method. Most of those were relaxed by a learned potential and then loosely by DFT, which in a few left the potential's cell as it was.", "In our tests the cohesive energies of 22 transition metals missed by 0.4 eV per atom on average, and a compound carries its elements' errors in proportion.", "A label such as S1 counts that element's sites, in the structure's order.", "The formation energy is relative to bcc Rb, double hcp La, fcc Au and orthorhombic S₈.", "Our list of phases has no other structure of this formula, so none was compared.", "The gap in r²SCAN+rVV10 is typically 20 to 30% too narrow, by our tests."], "structure": {"cell": {"a": 4.211, "b": 14.192, "c": 14.394}, "sites": [["Rb", "4c", 0, 0.114, 0.25], ["La", "8f", 0, 0.3672, 0.0641], ["Au", "4c", 0, 0.8434, 0.25], ["S", "4a", 0, 0, 0], ["S", "4c", 0, 0.4399, 0.25], ["S", "8f", 0, 0.2631, 0.6081]], "relaxed_in": "r²SCAN+rVV10", "before_relaxation": {"source": "a calculated one from the Alexandria database", "space_group": "Cmcm", "cell": {"a": 4.239, "b": 14.363, "c": 14.537}, "sites": [["Rb", "4c", 0, 0.1138, 0.25], ["La", "8f", 0, 0.3675, 0.064], ["Au", "4c", 0, 0.8416, 0.25], ["S", "4a", 0, 0, 0], ["S", "4c", 0, 0.4379, 0.25], ["S", "8f", 0, 0.261, 0.6057]]}}, "values": {"formation_energy_eV_per_atom": -1.869, "energy_above_hull_meV_per_atom": 46, "cohesive_energy_eV_per_atom": 5.04, "band_gap_eV": 1.56, "gap_is_direct": false, "least_direct_gap_eV": 1.6, "density_g_per_cm3": 5.32, "volume_Å3_per_atom": 26.88, "magnetic_order": "none", "formation_energy_with_spin_orbit_eV_per_atom": -1.868, "band_gap_with_spin_orbit_eV": 1.49, "least_direct_gap_with_spin_orbit_eV": 1.55, "dimensions_of_bonding": 3, "is_polar": false, "nearest_neighbours_Å": {"Au–S": 2.51, "La–S": 2.87, "Rb–S": 3.25}, "neighbours": {"Rb": "8 S (2 at 3.25, 4 at 3.41 and 2 at 3.95 Å) and 3 Au (1 at 3.84 and 2 at 3.88 Å) [1 more S at 4.62 Å]", "La": "6 S (3 at 2.87, 1 at 2.89 and 2 at 2.97 Å) and 2 Au at 3.42 Å [LaS₆ octahedron, angles 82 to 94°]", "Au": "4 S (2 at 2.51 and 2 at 2.54 Å) and 4 La at 3.42 Å [AuS₄ tetrahedron, angles 107 to 114°]", "S1": "4 La at 2.97 Å and 2 Rb at 3.95 Å", "S2": "2 Au at 2.51 Å (114° apart), 2 La at 2.87 Å and 2 Rb at 3.25 Å", "S3": "1 Au at 2.54 Å, 3 La (2 at 2.87 and 1 at 2.89 Å) and 2 Rb at 3.41 Å"}, "lowest_mixture_of_other_formulas": [{"formula": "RbLaS2", "space_group": "R-3m", "share_of_atoms": 0.5, "formation_energy_eV_per_atom": -2.191, "structure_is_from": "the Materials Project"}, {"formula": "LaS2", "space_group": "Pnma", "share_of_atoms": 0.375, "formation_energy_eV_per_atom": -2.184, "structure_is_from": "the Materials Project"}, {"formula": "Au", "share_of_atoms": 0.125}], "energy_above_that_mixture_meV_per_atom": 46}, "notes_on_the_results": {"notes": ["Through its 6 S, La shares edges with 5 La and 2 Au, and corners with 3 La (La–S–La 138 to 180°) and 1 Au. Through its 4 S, Au shares edges with 4 La, and corners with 2 La and 2 Au (Au–S–Au 114°). That count leaves out Rb.", "No moments survive from a start with parallel spins.", "The band gap is indirect, from Γ to the zone-boundary point k = (0, 1, 0). The least direct gap lies at the zone-boundary point k = (0, 1, 0). Here k is in the reciprocal axes of the conventional cell."], "on_the_method": {"known_error": "On compounds with a large volume per atom in our tests, it missed measured formation enthalpies by 0.06 eV per atom and volumes by 1.7% on average. Its competing phases and elements may have used any of our builds. Put on one zero, their energies agreed within 0.13 meV per atom in nine of ten, but about one magnetic run in fifty ended in another state."}}, "run_times": {"relaxation_and_ground_state": ["The learned potential PET-MAD, first guess at the structure, which DFT may not use (16 atoms): 23 s on 4 vCPUs (Intel Xeon).", "r²SCAN+rVV10 single point, 2 runs (16 atoms, 24 k-points): 19 s and 31 s (spin-polarised) on 4 vCPUs (Intel Xeon).", "r²SCAN+rVV10 single point (16 atoms, 96 k-points): 5 s on 16 vCPUs (AMD EPYC).", "r²SCAN+rVV10 relaxation (16 atoms, 24 k-points, 5 steps): 10 s on 16 vCPUs (Intel Xeon).", "r²SCAN+rVV10 single point with band energies (16 atoms, 24 k-points, bands at 60 k-points): 16 s on 16 vCPUs (Intel Xeon).", "r²SCAN+rVV10 single point with band energies (16 atoms, 24 k-points, bands at 10 k-points): 29 s on 4 vCPUs (Intel Xeon).", "r²SCAN+rVV10+SOC single point with band energies (16 atoms, 24 k-points, bands at 11 k-points): 21 s on 16 vCPUs (Intel Xeon).", "Together these used 21 vCPU-minutes."]}}